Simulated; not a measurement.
{"series": "Reduction of W(VI) with 3 × fluoride, at a net charge of q, to W(V), with no proton", "what_changes": "the net charge q, by protons", "about": "These values are gathered from the members' own records, and the series may have further members that aren't given here. A pair of members is compared in the methods that have both. The methods disagree on it if two put it in opposite orders, each by more than any stated margin, and it's otherwise too close to tell if one is within that margin. Signs are counted likewise. A percentage is null where the mean size is within the margin. Agreement between methods doesn't show that they're right.", "quantities": [{"quantity": "standard potential against the hydrogen electrode, in V, with 12 outer waters", "methods_and_checks": ["Single points in def2-TZVPD and SMD water, with any CCSD(T) in a local approximation (DLPNO) and near its basis limit, on B3LYP-D4's structures and vibrations of the lowest forms that a learned potential proposed, at 25 °C. Any CCSD(T) has ωB97M-V's outer waters. All methods share their arrangements, which scatter by about 6 kJ/mol a solute, so small differences between members may be chance. Against 76 potentials that were measured, or follow from measured constants, ωB97M-V's values with 12 outer waters were 0.20 V off on average (34% of their mean size), with a mean error of +0.12. The other methods' average misses were: PBE0-D3(BJ) 0.19, r²SCAN-D4 0.31, CCSD(T) 0.08 (on 12). Between like-charged cases that differ only in the ion or the ligand, the 104 changes were off by 35% of their measured mean size, and 96% of the 83 of 0.2 V or more had the right sign. Within one oxidation state, the 46 changes were off by 14% of their measured mean size, and 100% of the 35 of 0.2 V or more had the right sign. The check of ωB97M-V, whose marks were 0.3 V, 50% and 85%, was passed."], "members": [{"member": "q = 0", "note": "[WOF₃(OH)(H₂O)] + e⁻ ⇌ [WOF₃(OH)(H₂O)]⁻.", "ωB97M-V": -0.28, "PBE0-D3(BJ)": -0.42, "r²SCAN-D4": -0.69}, {"member": "q = −1", "note": "[WO₂F₃(H₂O)]⁻ + e⁻ ⇌ [WOF₃(OH)₂]²⁻.", "ωB97M-V": -0.93, "PBE0-D3(BJ)": -0.97, "r²SCAN-D4": -1.3}, {"member": "q = −2", "note": "[WO₂F₃(OH)]²⁻ + e⁻ ⇌ [WO₂F₃(OH)]³⁻. Its record lists a doubt.", "ωB97M-V": -1.24, "PBE0-D3(BJ)": -1.35, "r²SCAN-D4": -1.51}], "agreement": {"margin": 0.05, "all methods": {"on_each_member's_sign": {"agree": 3, "disagree": 0}, "on_each_pair's_order": {"agree": 3, "disagree": 0}}, "PBE0-D3(BJ) against ωB97M-V": {"on_each_member's_sign": {"agree": 3, "disagree": 0}, "on_each_pair's_order": {"agree": 3, "disagree": 0}, "mean_difference": -0.0967, "mean_absolute_difference_as_percent_of_the_mean_size": 11.8, "mean_absolute_difference_in_changes_between_members_as_percent_of_their_mean_size": 10.4}, "r²SCAN-D4 against ωB97M-V": {"on_each_member's_sign": {"agree": 3, "disagree": 0}, "on_each_pair's_order": {"agree": 3, "disagree": 0}, "mean_difference": -0.35, "mean_absolute_difference_as_percent_of_the_mean_size": 42.9, "mean_absolute_difference_in_changes_between_members_as_percent_of_their_mean_size": 14.6}}}, {"quantity": "standard potential against the hydrogen electrode, in V, with no outer waters", "methods_and_checks": ["Single points in def2-TZVPD and SMD water, with any CCSD(T) in a local approximation (DLPNO) and near its basis limit, on B3LYP-D4's structures and vibrations of the lowest forms that a learned potential proposed, at 25 °C. Each species' form was chosen by ωB97M-V, allowing for outer waters, and so needn't be its lowest without them, or in another method. Against 76 potentials that were measured, or follow from measured constants, ωB97M-V's values with no outer waters were 0.47 V off on average (83% of their mean size), with a mean error of +0.43. The other methods' average misses were: PBE0-D3(BJ) 0.36, r²SCAN-D4 0.27, LC-ωPBE-D3(BJ) 0.44, CCSD(T) 0.29 (on 12). Between like-charged cases that differ only in the ion or the ligand, the 104 changes were off by 29% of their measured mean size, and 99% of the 83 of 0.2 V or more had the right sign. Within one oxidation state, the 46 changes were off by 18% of their measured mean size, and 100% of the 35 of 0.2 V or more had the right sign. The check of ωB97M-V, whose marks were 0.3 V, 50% and 85%, was missed."], "members": [{"member": "q = 0", "note": "[WOF₃(OH)(H₂O)] + e⁻ ⇌ [WOF₃(OH)(H₂O)]⁻.", "ωB97M-V": -0.11, "PBE0-D3(BJ)": -0.37, "r²SCAN-D4": -0.65, "LC-ωPBE-D3(BJ)": -0.21}, {"member": "q = −1", "note": "[WO₂F₃(H₂O)]⁻ + e⁻ ⇌ [WOF₃(OH)₂]²⁻.", "ωB97M-V": -0.85, "PBE0-D3(BJ)": -1.11, "r²SCAN-D4": -1.36, "LC-ωPBE-D3(BJ)": -0.92}, {"member": "q = −2", "note": "[WO₂F₃(OH)]²⁻ + e⁻ ⇌ [WO₂F₃(OH)]³⁻. Its record lists a doubt.", "ωB97M-V": -1.96, "PBE0-D3(BJ)": -2.23, "r²SCAN-D4": -2.44, "LC-ωPBE-D3(BJ)": -2.09}], "agreement": {"margin": 0.05, "all methods": {"on_each_member's_sign": {"agree": 3, "disagree": 0}, "on_each_pair's_order": {"agree": 3, "disagree": 0}}, "PBE0-D3(BJ) against ωB97M-V": {"on_each_member's_sign": {"agree": 3, "disagree": 0}, "on_each_pair's_order": {"agree": 3, "disagree": 0}, "mean_difference": -0.263, "mean_absolute_difference_as_percent_of_the_mean_size": 27.1, "mean_absolute_difference_in_changes_between_members_as_percent_of_their_mean_size": 0.5}, "r²SCAN-D4 against ωB97M-V": {"on_each_member's_sign": {"agree": 3, "disagree": 0}, "on_each_pair's_order": {"agree": 3, "disagree": 0}, "mean_difference": -0.51, "mean_absolute_difference_as_percent_of_the_mean_size": 52.4, "mean_absolute_difference_in_changes_between_members_as_percent_of_their_mean_size": 3.2}, "LC-ωPBE-D3(BJ) against ωB97M-V": {"on_each_member's_sign": {"agree": 3, "disagree": 0}, "on_each_pair's_order": {"agree": 3, "disagree": 0}, "mean_difference": -0.1, "mean_absolute_difference_as_percent_of_the_mean_size": 10.3, "mean_absolute_difference_in_changes_between_members_as_percent_of_their_mean_size": 3.2}}}]}